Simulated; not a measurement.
{"property": "adsorption energy", "adsorbate": "OH", "adsorbate_name": "hydroxyl radical", "adsorbate_formula": "HO", "surface": "bare NiO(100)", "series": ["Adsorption of OHx on bare NiO(100), changing the number of H", "Adsorption of the radicals CH3, NH2, OH and F on bare NiO(100), changing the element", "Adsorption of OH on bare oxides, changing the oxide"], "definition": "The energy of the slab with one adsorbate, less those of the relaxed clean slab and the free adsorbate, so that a negative one means binding. It has no zero-point, thermal or spin–orbit term.", "method": "Plane-wave PAW DFT, with a dipole correction and Gaussian smearing of 0.01 eV, extrapolated to none. r²SCAN+rVV10 relaxed the slabs at a cutoff of 570 eV with the Γ point. rev-vdW-DF2, RPBE-D3 and HSE06-D3 are self-consistent single points on those structures, at 510 eV. D3 is the dftd3 library's, with zero damping for RPBE and Becke–Johnson damping for HSE06. The free adsorbate is in a box, at Γ. The DFT code's cutoffs are the middle of a smooth edge, and its single points have its search for lower electronic states. Its runs with the adsorbate are spin-polarised, with a free moment. This state may have a partly filled band, so it and the clean slab also had single points with a Γ-centred 3×3 mesh. Those move its energy in r²SCAN+rVV10 only by 0.04 eV (2% of the first value), and the first mesh's values are kept.", "slab": "The slab was cut from the bulk crystal, with 3 planes, of which the lowest is held. Its (111) planes of Ni have opposed moments, and the lattice is cubic, at that state's relaxed volume. Its back is bare and relaxed. Its cell has 48 Ni and 48 O, and one adsorbate on one side, which is 0.73 per nm².", "search": "The learned potential PET-MAD with D3 and another learned potential proposed poses from 208 starts and 24 further moves. DFT took a few steps in 7 trials, and went on to relax 4. The search was for the whole molecule, and didn't look for its reactions, whose products may lie much lower. Starts were put in contact, so a barrier may lie between the gas and a structure here.", "known_errors": "Against 25 measured energies of small molecules on bare MgO, TiO₂ and ZnO, r²SCAN+rVV10 passed our check. It missed them by 0.12 eV on average (20% of their mean), always binding too strongly, and changes between like cases by 0.08 eV (23%). The other methods' errors in the energies were 9% in rev-vdW-DF2, 17% in RPBE-D3, 24% in HSE06-D3 and 19% in ωB97M-V. None of those adsorbates was a radical or a reactive fragment, so this case counts as unchecked. In 76 adsorptions of molecules on silicon and, less often, its oxide and nitride, mostly weak ones, the mean differences from our values corrected to CCSD(T) were 8% (0.05 eV) for r²SCAN+rVV10, 10% for rev-vdW-DF2, 12% for ωB97M-V, 15% for RPBE-D3 and 17% for HSE06-D3. In 70 random cases, two searches that were at least as thorough as this one differed by over 0.05 eV in five (by up to 1.2 eV, or about 50%), and in a sixth only one of them found a minimum with the molecule whole. So a lower structure is missed in a few per cent or more. In 25 cases, 1.3 to 2 times the area moved the energy by 0.02 eV on average (1%), and 0.19 at most. In 27 cases on nine crystalline faces, a slab half as thick again moved it by 0.01 eV on average (1%) and 0.08 at most, but on rutile TiO₂(110) the thickness moved it by up to 0.3 eV (12%).", "notes": ["No Hubbard U is applied to Ni."], "doubts": ["Some of these results are doubtful; see the notes after them."], "adsorption_energy_eV": {"r²SCAN+rVV10": -1.9, "rev-vdW-DF2": -2.49, "RPBE-D3": -2.23, "HSE06-D3": -1.12}, "agreement": "The 4 functionals agree on the sign. They span 1.37 eV, or 72% of r²SCAN+rVV10's value.", "in_r²SCAN+rVV10": {"geometry": {"about": "A bond here is a distance within 0.4 Å of the sum of two covalent radii, or 0.3 Å with H.", "binding": "Its O is bonded to 1 Ni of the surface.", "bonds_to_the_surface": {"adsorbate O to surface Ni (which had bonds to 5 O)": {"ang": [1.82], "bond_index_ICOBI": [0.65]}}, "height_of_its_lowest_O_over_the_outermost_Ni_and_O_ang": 2.07, "its_most_changed_bonds_free_and_adsorbed_ang": {"O–H": [[0.973, 0.966]]}, "largest_move_in_the_slab_but_for_H_ang": {"Ni": 0.27}, "shortest_distance_to_its_periodic_images_ang": 11.1}, "parts_of_the_energy_eV": {"straining_the_slab": 0.37, "straining_the_adsorbate": 0.0, "joining_the_two_in_those_shapes": -2.27}, "rVV10's_term_within_the_whole_eV": -0.09, "bader_charges_e": {"net_on_the_adsorbate's_atoms": -0.48, "at_its_closest_bonds_before_and_after": {"adsorbate O": [-0.56, -1.02], "surface Ni (which had bonds to 5 O)": [1.25, 1.42]}}, "dipole_of_the_free_adsorbate_debye": 1.64, "shift_of_the_vacuum_level_on_adsorption_eV": 0.3, "moments_muB": {"free_adsorbate": 1.0, "clean_slab": 0.0, "slab_with_the_adsorbate": 1.0, "of_which_on_the_adsorbate_by_hirshfeld": 0.37, "sum_of_the_slab's_atoms'_sizes_clean_and_covered": [77.9, 78.2]}, "vibrations": {"about": "Harmonic and unscaled. The slab is fixed but for atoms bonded to the adsorbate (unless 6.5 or more times as heavy as their partner), so some modes are partly the slab's. The zero-point change is with all of it fixed. The adsorbed list has only modes with over 12% of their kinetic energy on the adsorbate. Modes against the surface are rough, and those under 100 cm⁻¹ aren't listed.", "free_per_cm": [3716], "adsorbed_per_cm": [3762, 763, 579, 280, 147, 131, 114], "change_of_zero_point_energy_on_adsorption_eV": 0.11}, "other_relaxed_structures": [{"binding": "Its O is bonded to 1 Ni of the surface.", "closest_bonds": ["adsorbate O to surface Ni (which had bonds to 5 O), 1.79 Å"], "energy_from_the_same_zero_eV": -1.86}, {"binding": "Its O is bonded to 2 Ni of the surface.", "closest_bonds": ["adsorbate O to surface Ni (which had bonds to 5 O), 2.06 Å", "adsorbate O to surface Ni (which had bonds to 5 O), 2.06 Å"], "energy_from_the_same_zero_eV": -1.76}], "structure": {"about": "In Å, from the slab's nearest atom, with z along the outward normal.", "cell_ang": [[11.737, 0.0, 0.0], [0.0, 11.737, 0.0], [0.0, 0.0, 21.0]], "adsorbate": ["O 0.12 -0.04 1.81", "H -0.53 -0.65 2.17"], "nearest_atoms_of_the_slab": ["Ni 0.00 0.00 0.00", "O -1.48 -1.52 -0.24", "O 1.50 1.47 -0.27", "O 1.47 -1.50 -0.31", "O -1.44 1.42 -0.31", "Ni 0.00 -2.95 -0.27", "Ni -2.93 -0.04 -0.28", "Ni 2.93 -0.02 -0.27", "Ni 0.02 2.90 -0.27", "O 0.02 -0.03 -2.29"]}}, "orbital_levels_from_the_vacuum_eV": {"about": "A thin slab's edges differ from a thick crystal's, and may be those of either face. An empty level within 1.2 eV of the vacuum is left out.", "r²SCAN+rVV10": {"clean_slab_over_the_whole_zone": {"highest_filled": -4.78, "lowest_empty": -2.9}, "free_adsorbate": {"highest_filled": -7.69, "lowest_empty": -5.34}, "with_the_adsorbate_on_the_mesh": {"highest_filled": -5.05, "lowest_empty": -4.83, "shares_of_those_on_the_adsorbate": [0.0, 0.23]}}, "HSE06": {"clean_slab_over_the_whole_zone": {"highest_filled": -5.59, "lowest_empty": -2.0}, "free_adsorbate": {"highest_filled": -8.82, "lowest_empty": -4.72}, "with_the_adsorbate_on_the_mesh": {"highest_filled": -5.79, "lowest_empty": -4.35, "shares_of_those_on_the_adsorbate": [0.0, 0.27]}}}, "notes_on_the_results": {"doubts": ["With the adsorbate the slab has little or no gap in r²SCAN+rVV10, so the energy may depend more than usual on the cell, the mesh and the functional."]}, "runs_below": "They are those on the slab with its adsorbate, and any that ran out of memory. The references' had like inputs, and are left out with their warnings. The first steps were stopped after six on purpose, which the DFT code can call a failure.", "run_times": ["relaxations with a learned potential, and not DFT (98 atoms): 23 s on one shared H100.", "search for poses with the learned potential PET-MAD-S 1.6.0 and D3 (98 atoms): 751 s on 16 vCPUs (AMD EPYC).", "r²SCAN+rVV10 first steps from several poses in the DFT code, 2 runs (98 atoms): 431 to 475 s each on 8 vCPUs (AMD EPYC).", "r²SCAN+rVV10 relaxation, 3 runs (98 atoms): 130 to 320 s each on 8 vCPUs (AMD EPYC, Intel Xeon).", "r²SCAN+rVV10 forces at displaced structures, for vibrations, in the DFT code (98 atoms): 798 s on 8 vCPUs (AMD EPYC).", "r²SCAN+rVV10 single point, 3 runs (98 atoms): 277 to 448 s each on 8 vCPUs (AMD EPYC, Intel Xeon).", "rev-vdW-DF2 and RPBE single points (98 atoms): 561 s on 8 vCPUs (Intel Xeon).", "HSE06 single point (98 atoms): 1,462 s on 8 vCPUs (AMD EPYC).", "r²SCAN+rVV10 single point (98 atoms): 974 s on 16 vCPUs (Intel Xeon)."]}